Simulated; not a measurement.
{"formula": "CaY4Te5", "space_group": "I4/m", "property": "optical response and colour of a metal", "method": {"name": "r²SCAN+rVV10", "program": "dft", "known_error": "In our tests on 21 metals, its reflectance near 633 nm missed the measured one by 4 percentage points in the median, but by 19 to 28 in copper, TiN and AuAl₂, and in an earlier test by 38 in VN."}, "notes": ["The spectrum is that of independent particles, without local fields or spin–orbit coupling. The free electrons' damping isn't calculated, but taken as 0.1 eV. The transitions between bands are smeared by 0.1 eV, and their lifetimes, which would smooth peaks and dips, are left out.", "A reflectance is a flat surface's at normal incidence, and the colour is that of its mirror reflection in daylight. They and ε are means over polarisations. The film is free-standing and has that mean ε, and the sunlight is AM1.5G. The sphere is far smaller than the wavelength, and a value for a range is a mean over photon energy. The dip is the lowest clear local minimum from 390 to 750 nm, and its place is only rough.", "The lowest plasmon is taken as the first energy at which ε₁ rises through zero with an ε₂ under 2, or under 5 if that zero is sharp. The strongest peak of energy loss can lie far higher."], "values": {"unscreened_plasma_energy_of_free_electrons_eV": 4.63, "least_unscreened_plasma_energy_over_polarisations_eV": 4.31, "polarisation_of_plasmon_and_onset": "along c", "lowest_plasmon_eV": 1.97, "interband_onset_eV": null, "width_of_clear_window_above_plasmon_eV": 0.0, "reflectance_percent": {"450 nm": 14, "550 nm": 11, "633 nm": 27, "650 nm": 32}, "permittivity_at_633_nm": {"ε1": -0.51, "ε2": 2.3}, "dip_in_reflectance": {"wavelength_nm": 510, "reflectance_percent": 9}, "interband_ε2": {"0.5 eV": 37, "0.75 eV": 7.2, "1 eV": 3.2, "1.25 eV": 2.2, "1.5 eV": 1.9, "2 eV": 2.0, "3 eV": 1.9, "5 eV": 8.6}, "plasmonic_quality_−ε1/ε2_at_633_nm": 0.22, "colour_CIELAB": {"L*": 44, "a*": 25, "b*": 1, "C*": 25}, "sunlight_absorbed_by_an_opaque_piece_percent": 48, "daylight_through_a_10_nm_film_percent": 81, "width_of_hyperbolic_range_eV": 0.0, "absorption_of_a_small_sphere_in_water_um2_per_um3": {"400 to 700 nm": 18, "700 to 1350 nm": 26}, "mean_interband_ε2_from_800_to_2500_nm": 6.5}, "structure": {"cell": {"a": 9.751, "c": 6.16}, "sites": [["Ca", "2a", 0, 0, 0], ["Y", "8h", 0.1998, 0.3982, 0], ["Te", "2b", 0, 0, 0.5], ["Te", "8h", 0.0991, 0.699, 0]], "relaxed_in": "r²SCAN+rVV10", "starting_structure": "a calculated one from the Alexandria database"}, "ground_state": {"method": "r²SCAN+rVV10", "program": "dft", "energy_above_hull_meV_per_atom": 36, "magnetic_order": "none"}, "notes_on_the_results": {"notes": ["The free electrons' plasma energy is 4.63 eV (4.3 across c and 5.2 along c). The plasmon is given for light polarised along c, where the crystal conducts best. With the transitions between bands, the lowest plasmon lies at 1.97 eV, where that polarisation's ε₁ rises through zero and ε₂, with the free electrons' part, is 2.0. By axis, the lowest plasmons are: none under 8 eV (a zero at 2.06 eV is too damped) across c and 1.97 eV along c.", "Up to 8 eV, the mean ε₂ of the transitions between bands has a local peak of 9.4 at 5.8 eV. For light polarised along c, the ε₂ of the transitions between bands is already over 1 at 0.3 eV, the lowest energy that is looked at, so no onset is given. It is over 1 at the plasmon, so no clear window, in which it would stay under 1, opens there.", "At 633 nm, depending on the polarisation, it reflects 30% across c and 21% along c, a contrast of 9 points.", "Between 0.5 and 5 eV, a small sphere of it in water absorbs with its most prominent peak at 1.65 eV, where its cross-section for each volume is 75 μm² per μm³ and ε is −3.3 + 1.9i. The sphere's plasmon needs ε₁ near −3.5 and a small ε₂.", "From 1.98 eV to 2.06 eV, ε₁ is negative for one polarisation and positive for another. But to count as hyperbolic it has to be larger in size than ε₂ in both, and no such range is 0.05 eV wide. Within that stretch it comes nearest at 2.02 eV, where ε is −0.28 + 2.3i across c and 0.27 + 2.0i along c."]}, "run_times": {"this_property": ["r²SCAN+rVV10 single point with independent-particle optics (10 atoms, 256 k-points, 128-point k-mesh for the optics, 175 bands, k·p interpolation between the k-points): 42 s on 16 vCPUs (AMD EPYC)."]}}